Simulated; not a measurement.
{"formula": "La2CuO4", "space_group": "I4/mmm", "property": "orbital make-up of the electronic states", "method": {"name": "r²SCAN, with Löwdin's projections of the states", "program": "our DFT code", "known_error": "In our tests on 61 crystals, our DFT code and VASP agreed within 0.05 eV on a centre and 1 point on a share nine times in ten, but another choice of orbitals often changes a share by 10 to 60% of itself, and typically moves a centre by 0.1 eV, or by 0.3 for an early metal's d and 0.7 for a metal's p."}, "notes": ["Our DFT code projects the states on free atoms' orbitals, made orthogonal by Löwdin's method, and our own script averages over energy, so counts and shares are approximate.", "A shell's centre is the mean energy of the middle 80% of its filled states, over all its element's atoms, and its marks are the means around their 10% and 90% points. Its count includes its share of the bonds, so a formally empty shell has one too.", "What a shell has below the lowest energy that is counted, as in the 2s bands of N, O and F, is left out, so its count can be short.", "Energies are from the valence-band top, and states are counted down to −12 eV. A shell may have gaps between its marks, so its centre is a mean and needn't be a level. Weight in a distant band can pull a mark far out, and the centre too.", "The shares of the highest filled and the lowest empty state are means over any states that are degenerate with them. Those within 0.3 eV can differ, since a flatter band nearby can outweigh that state.", "The rest of the states lies in shells that aren't named, such as most elements' outer s, or in no orbital, as between the atoms. Most metals' empty p shells aren't projected on, so their neighbours' counts and shares take in part of that weight.", "The d shell of La is wide enough to take in part of the neighbours' states, so its weight in the filled states can be too high.", "The f shell of La is empty in the free atom, so its count is mixed in from other states, and its weight in the filled states depends much on the projection.", "The remaining notes are on the crystal's structure and ground state.", "r²SCAN can choose the wrong magnetic order, or give one to a crystal that really has none."], "caution": "The crystal's structure or ground state is in some doubt; see the notes after the results.", "values": {"filled_shells": {"La 5d": {"electrons_per_atom": 1.2, "centre_eV": -2.33, "lower_mark_eV": -3.9, "upper_mark_eV": -1.2}, "La 4f": {"electrons_per_atom": 0.2, "centre_eV": -1.32, "lower_mark_eV": -2.7, "upper_mark_eV": -0.6}, "Cu 3d": {"electrons_per_atom": 9.3, "centre_eV": -2.64, "lower_mark_eV": -4.4, "upper_mark_eV": -1.1}, "O 2p": {"electrons_per_atom": 4.8, "centre_eV": -1.95, "lower_mark_eV": -4.2, "upper_mark_eV": -0.7}}, "shares_within_0.3_eV_of_the_valence_band_top_percent": {"O 2p": 66, "Cu 3d": 29, "La 4f": 1, "the rest": 4}, "shares_within_0.3_eV_of_the_conduction_band_bottom_percent": {"Cu 3d": 63, "O 2p": 19, "La 5d": 1, "the rest": 16}, "shares_of_the_highest_filled_state_percent": {"O 2p": 67, "Cu 3d": 29, "La 4f": 1, "the rest": 3}, "shares_of_the_lowest_empty_state_percent": {"Cu 3d": 67, "O 2p": 13, "La 5d": 1, "the rest": 18}}, "structure": {"cell": {"a": 3.991, "c": 12.625}, "sites": [["La", "4e", 0, 0, 0.3515], ["Cu", "2a", 0, 0, 0], ["O", "4c", 0, 0.5, 0], ["O", "4d", 0, 0.5, 0.25]], "relaxed_in": "r²SCAN", "starting_structure": "a calculated one from the Materials Project"}, "ground_state": {"method": "r²SCAN", "program": "our DFT code", "energy_above_hull_meV_per_atom": 0, "magnetic_order": "antiferromagnetic"}, "notes_on_the_results": {"notes": ["The remaining notes are on the crystal's structure and ground state.", "Without a U, the gap in r²SCAN of a compound with moments on an open d shell can be several times too narrow."]}, "run_times": {"this_property": ["Our DFT code, r²SCAN single point with density of states (14 atoms, 180 k-points, 1,210-point k-mesh for the density of states, spin-polarised): 58 s on 16 vCPUs (Intel Xeon)."]}}